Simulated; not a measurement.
{"formula": "BiB4O6(OH)3", "space_group": "P-1", "property": "band gap under pressure", "method": {"name": "r²SCAN+rVV10, from cells of slightly less and more volume with the shape and atoms relaxed, at 0 K", "program": "dft", "known_error": "In our tests of r²SCAN on nine mostly stiff crystals without moments, the gap's dE/d ln V was on average 1.0 eV from the measured one and its dE/dP 7 meV per GPa, though a soft crystal's error per GPa can be many times that."}, "notes": ["Its molecules, chains or layers are only weakly bound to one another, so the modulus, and any slope per GPa, is rough.", "The slopes leave out spin–orbit coupling, which can change them.", "The remaining notes are on the crystal's structure and ground state.", "Without spin–orbit coupling, a wide gap in r²SCAN+rVV10 of an oxide of Bi is typically within about 10% of the measured edge of absorption.", "With spin–orbit coupling a gap in r²SCAN+rVV10 is usually too narrow, so it needn't be nearer the real one than the gap without."], "values": {"gap_slope_with_pressure_meV_per_GPa": 49.1, "gap_slope_with_log_volume_eV": -1.79, "least_direct_gap_slope_with_log_volume_eV": -2.03, "hydrostatic_bulk_modulus_GPa": 36.5}, "structure": {"cell": {"a": 4.272, "b": 8.506, "c": 10.426, "alpha": 113.29, "beta": 101.49, "gamma": 90.74}, "sites": [["Bi", "2i", 0.1663, 0.3275, 0.0448], ["H", "2i", 0.0519, 0.3569, 0.785], ["H", "2i", 0.0864, 0.9168, 0.3893], ["H", "2i", 0.4646, 0.5587, 0.3979], ["B", "2i", 0.0093, 0.1108, 0.2441], ["B", "2i", 0.114, 0.7862, 0.5122], ["B", "2i", 0.2508, 0.6231, 0.6543], ["B", "2i", 0.4546, 0.95, 0.1356], ["O", "2i", 0.0219, 0.103, 0.3848], ["O", "2i", 0.0854, 0.721, 0.751], ["O", "2i", 0.1199, 0.4395, 0.8852], ["O", "2i", 0.1365, 0.8039, 0.3905], ["O", "2i", 0.2223, 0.031, 0.8656], ["O", "2i", 0.2448, 0.6447, 0.5284], ["O", "2i", 0.3163, 0.7866, 0.0603], ["O", "2i", 0.3196, 0.093, 0.2086], ["O", "2i", 0.4192, 0.4985, 0.6776]], "relaxed_in": "r²SCAN+rVV10", "starting_structure": "a calculated one from the Open Quantum Materials Database"}, "ground_state": {"method": "r²SCAN+rVV10", "program": "dft", "energy_above_hull_meV_per_atom": 15, "band_gap_eV": 4.91, "band_gap_with_spin_orbit_eV": 4.25, "magnetic_order": "none"}, "notes_on_the_results": {"notes": ["With 2% less and more volume (steps of 0.02 in ln V), and the shape and atoms relaxed, the pressure changes by +0.78 and −0.68 GPa, which is a bulk modulus of 36.5 GPa. Each 1% of volume changes a by 0.24%, b by 0.33% and c by 0.31%, and the angles too.", "The r²SCAN+rVV10 gap changes by +36 meV when squeezed and by −36 meV when stretched, so dE/d ln V is −1.79 eV and dE/dP is 49.1 meV per GPa.", "The least direct gap changes by +40 meV when squeezed and by −41 meV when stretched, so its dE/d ln V is −2.03 eV and its dE/dP is 55.8 meV per GPa."]}, "run_times": {"this_property": ["r²SCAN+rVV10 relaxation in a fixed cell, 11 runs (34 atoms, 128 k-points): from 23 s (1 step) to 93 s (8 steps) on 16 vCPUs (AMD EPYC), summing to 11 min.", "r²SCAN+rVV10 single point with band energies, 3 runs (34 atoms, 36 k-points, bands at 89 k-points): 14 to 17 s each on 16 vCPUs (AMD EPYC), summing to 46 s.", "Together these used 3.2 vCPU-hours."]}}